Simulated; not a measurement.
{"formula": "CuTe", "space_group": "C2/m", "property": "optical response and colour of a metal", "method": {"name": "r²SCAN", "program": "dft", "known_error": "In our tests on 21 metals, its reflectance near 633 nm missed the measured one by 4 percentage points in the median, but by 19 to 28 in copper, TiN and AuAl₂, and in an earlier test by 38 in VN."}, "notes": ["The spectrum is that of independent particles, without local fields or spin–orbit coupling. The free electrons' damping isn't calculated, but taken as 0.1 eV. The transitions between bands are smeared by 0.1 eV, and their lifetimes, which would smooth peaks and dips, are left out.", "r²SCAN puts the filled d bands of Cu too high, so any transitions from them begin too low, in a true metal by some tenths of an eV.", "The lowest plasmon is taken as the first energy at which ε₁ rises through zero with an ε₂ under 2, or under 5 if that zero is sharp. The strongest peak of energy loss can lie far higher."], "structure": {"cell": {"a": 5.089, "b": 6.539, "c": 5.79, "beta": 104.41}, "sites": [["Cu", "4g", 0, 0.1986, 0], ["Te", "4i", 0.2457, 0, 0.7284]], "relaxed_in": "r²SCAN", "starting_structure": "a calculated one from the Alexandria database"}, "values": {"unscreened_plasma_energy_of_free_electrons_eV": 4.47, "least_unscreened_plasma_energy_over_polarisations_eV": 3.14, "polarisation_of_plasmon_and_onset": "in the direction in which the crystal conducts best", "lowest_plasmon_eV": 3.13, "interband_onset_eV": null, "width_of_clear_window_above_plasmon_eV": 0.0, "reflectance_percent": {"450 nm": 35, "550 nm": 40, "633 nm": 42, "650 nm": 42}, "permittivity_at_633_nm": {"ε1": -3.1, "ε2": 4.7}, "interband_ε2": {"0.5 eV": 29, "0.75 eV": 32, "1 eV": 26, "1.25 eV": 16, "1.5 eV": 8.2, "2 eV": 4.4, "3 eV": 2.0, "5 eV": 12}, "plasmonic_quality_−ε1/ε2_at_633_nm": 0.66, "colour_CIELAB": {"L*": 70, "a*": -1, "b*": 6, "C*": 6}, "sunlight_absorbed_by_an_opaque_piece_percent": 50, "daylight_through_a_10_nm_film_percent": 55, "width_of_hyperbolic_range_eV": 1.08, "absorption_of_a_small_sphere_in_water_um2_per_um3": {"400 to 700 nm": 23, "700 to 1350 nm": 11}, "mean_interband_ε2_from_800_to_2500_nm": 22}, "ground_state": {"method": "r²SCAN", "program": "dft", "energy_above_hull_meV_per_atom": 17, "magnetic_order": "none"}, "notes_on_the_results": {"notes": ["A reflectance is a flat surface's at normal incidence, and the colour is that of its mirror reflection in daylight. They and ε are means over polarisations. The film is free-standing, and the sunlight is AM1.5G. The sphere is far smaller than the wavelength, and a value for a range is a mean over photon energy.", "The crystal is so anisotropic that the film is calculated from the whole tensor of ε, and not from its mean. The film's value is the daylight that passes through flat grains which are much wider than the wavelength, averaged over all their orientations, for unpolarised light that falls face on. A single crystal 10 nm thick would pass 42 to 68%, depending on its orientation. A film whose grains are far smaller than its thickness would pass 54%, by Bruggeman's effective medium. We haven't tested either model of the grains against a measured film, and grains of a size between them can give a value outside both.", "The free electrons' plasma energy is 4.47 eV (6.1 at 51° from a, 3.6 along b and 3.1 at 37° from c). The plasmon is given for light polarised in the direction in which the crystal conducts best. With the transitions between bands, the lowest plasmon lies at 3.13 eV, where that polarisation's ε₁ rises through zero and ε₂, with the free electrons' part, is 2.2. With such a loss a zero counts only if its width is under a fifth of its energy, and this one's width is 0.38 eV.", "Up to 8 eV, the mean ε₂ of the transitions between bands has a local peak of 13 at 4.8 eV. For light polarised in the direction in which the crystal conducts best, the ε₂ of the transitions between bands is already over 1 at 0.3 eV, the lowest energy that is looked at, so no onset is given. It is over 1 at the plasmon, so no clear window, in which it would stay under 1, opens there.", "At 633 nm, by axis, ε is −16 + 5.9i at 49° from c, 3.2 + 2.4i at 35° from a and 3.4 + 5.9i along b. Depending on the polarisation, the reflectance runs from 14 to 85%, a contrast of 71 points.", "Between 0.5 and 5 eV, a small sphere of it in water absorbs with its most prominent peak at 2.85 eV, where its cross-section for each volume is 52 μm² per μm³ and ε is −3.3 + 2.1i for the polarisation that absorbs most. The sphere's plasmon needs ε₁ near −3.5 and a small ε₂.", "From 1.88 eV to 2.96 eV the crystal is hyperbolic: ε₁ is negative for one polarisation and positive for another, and in both larger in size than ε₂. The loss matters least at 2.44 eV, where ε is −7.9 + 3.2i at 51° from c and 5.3 + 2.2i at 37° from a. Its lower end is set by the positive ε₁, and just beyond it ε is 2.5 + 2.6i at 35° from a. Its upper end is set by the negative ε₁, and just beyond it ε is −1.9 + 1.9i at 50° from a.", "The remaining notes are on the crystal's structure and ground state.", "The crystal lies 17 meV per atom above another structure of this formula, one from our own calculations in space group C2/m too but with its atoms arranged differently."]}, "run_times": {"this_property": ["r²SCAN single point with independent-particle optics (4 atoms, 700 k-points, 63 bands, k·p interpolation between the k-points): 76 s on 4 vCPUs (AMD EPYC)."]}}